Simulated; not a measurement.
{"formula": "CrAsSe", "space_group": "Pca2_1", "property": "band gap", "method": {"name": "HSE06, without phonons or spin–orbit coupling", "program": "dft", "known_error": "In our tests on 44 magnetic insulators of 3d metals, HSE06 missed the measured gap, mostly an edge of absorption, by 0.7 eV on average, and was usually too wide."}, "notes": ["The least direct gap is taken within one spin.", "HSE06's band edges were sought on its k-mesh, at points where the ground state's bands lie at or near their edges, and where its own levels pointed to a narrower gap. So a place that symmetry doesn't fix is usually taken from those bands, and is only rough.", "HSE06 can open a false gap in a magnetic chalcogenide, pnictide or intermetallic compound of V, Cr, Fe, Co or Ni that is really a metal, or make a real gap far too wide: in one of our tests three times the measured one.", "Coordinates of k are in the reciprocal axes of the conventional cell.", "The remaining notes are on the crystal's structure and ground state.", "r²SCAN can choose the wrong magnetic order, or give one to a crystal that really has none."], "structure": {"cell": {"a": 6.119, "b": 6.139, "c": 6.113}, "sites": [["Cr", "4a", 0.0022, 0.2479, 0], ["As", "4a", 0.1172, 0.1312, 0.3822], ["Se", "4a", 0.1118, 0.6385, 0.1107]], "relaxed_in": "r²SCAN", "starting_structure": "a calculated one from the Alexandria database"}, "values": {"band_gap_eV": 1.49, "gap_type": "indirect", "valence_top_at": "near k = (0.39, 0.35, 0.01)", "conduction_bottom_at": "near k = (0.45, 0.5, 0.44)", "least_direct_gap_eV": 1.91, "least_direct_gap_at": "near k = (0.39, 0.35, 0.01)"}, "ground_state": {"method": "r²SCAN", "program": "dft", "energy_above_hull_meV_per_atom": 31, "band_gap_eV": 1.11, "magnetic_order": "ferromagnetic"}, "notes_on_the_results": {"notes": ["Both edges belong to the majority spin."]}, "run_times": {"this_property": ["HSE06 single point with band energies, 2 runs (12 atoms, 36 k-points, bands at 13 k-points, spin-polarised): 87 to 92 s each on 16 vCPUs (AMD EPYC).", "PBEsol+U single point, 6 runs (12 atoms, 3×3×3 k-mesh, spin-polarised): 13 to 23 s each on 4 vCPUs (AMD EPYC), summing to 2.0 min.", "PBEsol+U search for the lowest filling of the orbitals (12 atoms, 3×3×3 k-mesh, spin-polarised, light settings): 1.8 min on 4 vCPUs (AMD EPYC).", "Together these used 63 vCPU-minutes."]}}